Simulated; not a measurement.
{"formula": "La2ZnRhO6", "space_group": "P2_1/c", "property": "magnetic ordering temperature, exchange couplings and magnons", "method": {"name": "r²SCAN fit to collinear orders' energies, with a classical Monte Carlo", "program": "The DFT code and UppASD 6.0.2", "known_error": "On insulators in our tests, it came within a quarter of the measured ordering temperature for 8 of 17, and was mostly too high."}, "notes": ["These values belong to the calculated collinear order, which may well not be the real one, and another order would have others.", "The couplings are from the energies of collinear orders, with the relaxed crystal held. 17 runs were made, in cells of up to 40 atoms. The k-meshes have 75 to 150 points.", "The Curie–Weiss temperature is much rougher than an ordering temperature, and can have the wrong sign where couplings compete.", "With the same couplings, quantum spins S would have mean-field and Curie–Weiss temperatures (S + 1)/S times as large as these classical ones.", "The remaining notes are on the crystal's structure and ground state.", "r²SCAN can choose the wrong magnetic order, or give one to a crystal that really has none."], "caution": "Some of these results are doubtful; see the notes after them.", "structure": {"cell": {"a": 5.586, "b": 5.672, "c": 9.612, "beta": 125.11}, "sites": [["La", "4e", 0.2369, 0.0472, 0.7486], ["Zn", "2a", 0, 0, 0], ["Rh", "2d", 0.5, 0, 0.5], ["O", "4e", 0.1604, 0.2066, 0.4527], ["O", "4e", 0.2572, 0.7152, 0.4559], ["O", "4e", 0.3394, 0.0187, 0.2549]], "relaxed_in": "r²SCAN", "starting_structure": "a measured one from the Crystallography Open Database"}, "values": {"curie_temperature_K": null}, "ground_state": {"method": "r²SCAN", "program": "dft", "energy_above_hull_meV_per_atom": 0, "magnetic_order": "ferromagnetic", "kind_of_order_is_decided_in_this_method": false}, "notes_on_the_results": {"notes": ["The fit is too poor for any of the figures below to be given as a value. Such a misfit comes from couplings of more than two spins, from orbitals that are filled differently in different orders, or from longer couplings than could be fitted.", "They are fitted to E = −Σ J e·e over pairs of unit vectors, so a positive J favours parallel spins. There are 6 couplings, out to 8.0 Å, which take in those of longer bonds. Of the couplings, 2 are too small to tell from none, and taken as none. The fit misses the energies by 0.39 meV per spin, where those energies span 5.8 meV per spin. The spins are Rh 1.0 μB, by the orders' net moments. In this method it is a metal, whose couplings can reach much further than these cells show, so the fit is rougher than an insulator's.", "The chief couplings in meV, each with the first atom's number of such neighbours: Rh–Rh +0.52 (4 at 5.58 Å), +0.82 (4 at 5.61 Å), +1.33 (2 at 5.67 Å), −0.40 (2 at 7.86 Å).", "All of one atom's couplings add up to: Rh +7.22 meV.", "In the model this order is stable against every small turn, so no spiral, canting or other order lies lower.", "In a classical Monte Carlo (UppASD) it orders at 20 K, against 28 K in mean field. Moments this small change their size as they turn, which the model leaves out, so the temperatures may be wrong by a factor of two or more. The Curie–Weiss temperature is +28 K.", "Magnons, by UppASD's linear spin-wave theory without anisotropy: their band is 24 meV wide, and the stiffness D of ħω = Dq² is 54 meV Å², the geometric mean of three principal values that run from 23 to 130. That is an exchange stiffness A of 0.17 pJ/m. The higher magnons would be broadened by the electrons' spin flips.", "The remaining notes are on the crystal's structure and ground state.", "The magnetic order is undecided, since the lowest states are too close to rank with confidence.", "The gap depends on the order: in r²SCAN and on the same k-points, another state, with opposed spins and no net moment, has a gap of 0.30 eV.", "Without a U, the gap in r²SCAN of a compound with moments on an open d shell can be several times too narrow.", "The ground state leaves out spin–orbit coupling, which is strong on Rh, and can change or remove the moments, and with them the order and any gap."]}, "run_times": {"this_property": ["r²SCAN single point, 17 runs (spin-polarised): from 37 s (20 atoms, 150 k-points) to 2.9 min (40 atoms, 80 k-points) on 16 vCPUs, summing to 27 min.", "UppASD, classical Heisenberg Monte Carlo temperature scan with the model's ground state and spin waves (2 spins and 12 couplings per cell, supercells of some thousands of spins): 16 s on 16 vCPUs (AMD EPYC).", "Together these used 7.2 vCPU-hours."]}}